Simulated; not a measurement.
{"formula": "BaCaMgSbP", "space_group": "Cmc2_1", "property": "Pockels effect", "method": {"name": "r²SCAN perturbation theory for χ⁽²⁾, the Raman tensors and the Born charges, and r²SCAN+rVV10 finite displacements for the vibrations at Γ, in a clamped cell at 0 K and at low optical frequency", "program": "The DFT code, with our own scripts for combining those by Veithen, Gonze and Ghosez's formula", "known_error": "In our tests on three crystals whose gaps in r²SCAN are under 1.5 eV, CdSe's r was 0.9 times the measured one, GaAs's 1.4 times, and CuCl's had the wrong sign."}, "notes": ["r is in Voigt's notation, with x, y and z along a, b and c. Symmetry gives the entries that aren't listed, and all change sign in the inverted crystal.", "Each largest value is over all polarisations of the light and directions of the field. The field's sense, which isn't given, is the one that makes r positive, and its parts' signs follow that.", "A field E changes the refractive index n by −n³rE/2.", "The values leave out spin–orbit coupling.", "The remaining notes are on the crystal's structure and ground state.", "Without spin–orbit coupling, a narrow gap in r²SCAN+rVV10 of a compound of Sb, Te, Hg or Tl can be too wide as well as too narrow."], "structure": {"cell": {"a": 4.514, "b": 17.364, "c": 7.668}, "sites": [["Ba", "4a", 0, 0.2166, 0], ["Ca", "4a", 0, 0.0333, 0.3654], ["Mg", "4a", 0, 0.4073, 0.1951], ["Sb", "4a", 0, 0.4344, 0.5741], ["P", "4a", 0, 0.1574, 0.6087]], "relaxed_in": "r²SCAN+rVV10", "starting_structure": "a calculated one from the Open Quantum Materials Database"}, "values": {"largest_r_pm_per_V": 4.57, "largest_n3r_pm_per_V": 110, "largest_n3r_over_the_permittivity_along_the_field_pm_per_V": 6.65, "of_the_largest_r": {"light_polarised": "along c", "field": "along c", "electrons_part_pm_per_V": 1.98, "ions_part_pm_per_V": 2.6, "clamped_permittivity_along_the_field": 16.6, "vibrations_that_give_most": [{"frequency_cm-1": 164, "part_pm_per_V": 0.75, "kinetic_energy": "69% on Ca and 22% on Sb"}, {"frequency_cm-1": 236, "part_pm_per_V": 0.6, "kinetic_energy": "67% on P and 25% on Mg"}, {"frequency_cm-1": 46, "part_pm_per_V": 0.59, "kinetic_energy": "55% on Ba and 36% on Sb"}]}, "r_pm_per_V": {"r33": 4.57, "r13": -1.2, "r42": -0.91, "r23": 0.88, "r51": -0.44}, "electrons_parts_pm_per_V": {"r33": 1.98, "r13": -0.11, "r42": -0.07, "r23": -0.07, "r51": -0.11}, "ions_parts_pm_per_V": {"r33": 2.6, "r13": -1.08, "r42": -0.84, "r23": 0.95, "r51": -0.33}, "refractive_indices_for_light_polarised": {"along a": 2.858, "along b": 2.867, "along c": 2.89}}, "ground_state": {"method": "r²SCAN+rVV10", "program": "dft", "energy_above_hull_meV_per_atom": 21, "magnetic_order": "none"}, "notes_on_the_results": {"notes": ["The electrons' response keeps r²SCAN's own gap, which is about 1.1 eV on its k-mesh, though a mesh can miss the band edges. The cell is clamped, as above its acoustic resonances, so the part that a piezoelectric strain adds is left out.", "The product n³r is largest for about the same light and field as r.", "The ratio of n³r to the clamped permittivity along the field is largest for about the same light and field as r."]}, "run_times": {"this_property": ["r²SCAN DFPT Raman tensors and χ⁽²⁾ with their ground state (10 atoms, 75 k-points, 486-point k-mesh for the density and further k-points of its own for the field's response): 5.1 min on 16 vCPUs (AMD EPYC).", "r²SCAN+rVV10 finite-difference Γ-point phonons with their ground state (10 atoms, 80 k-points): 99 s on 16 vCPUs (AMD EPYC).", "r²SCAN DFPT permittivity and Born charges with their ground state (10 atoms, 80 k-points, 270-point k-mesh for the density and further k-points of its own for the field's response): 75 s on 16 vCPUs (AMD EPYC).", "Together these used 2.1 vCPU-hours."]}}